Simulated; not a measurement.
{"formula": "Ba3ZnON2", "space_group": "P4/mmm", "property": "spin–orbit splittings at the band edges", "method": {"name": "r²SCAN with spin–orbit coupling", "program": "dft", "known_error": "In our tests on 11 semiconductors with no atom heavier than tellurium, r²SCAN's split-off energies were typically 5% under the measured ones (in Carrier and Wei, arXiv:cond-mat/0403409), while its gaps are usually too narrow, and its spin splittings have had only one test against measurement (Sakano et al., arXiv:1205.3005)."}, "notes": ["The bands, and so the gap, were made self-consistent with spin–orbit coupling, with no atom moved.", "The crystal has an inversion, which with time reversal keeps every level twofold, so no band's spins are split."], "structure": {"cell": {"a": 4.107, "c": 9.167}, "sites": [["Ba", "1a", 0, 0, 0], ["Ba", "2h", 0.5, 0.5, 0.2818], ["Zn", "1b", 0, 0, 0.5], ["O", "1c", 0.5, 0.5, 0], ["N", "2g", 0, 0, 0.3011]], "relaxed_in": "r²SCAN", "starting_structure": "a calculated one from the Materials Project"}, "values": {"r²SCAN_gap_without_the_coupling_eV": 0.67, "r²SCAN_gap_with_the_coupling_eV": 0.59, "valence_top_at": "A", "conduction_bottom_at": "A", "valence_spin_splitting_meV": 0, "valence_spin_splitting_coefficient_α_eV_Å": 0, "conduction_spin_splitting_meV": 0, "conduction_spin_splitting_coefficient_α_eV_Å": 0}, "ground_state": {"method": "r²SCAN", "program": "dft", "energy_above_hull_meV_per_atom": 9, "magnetic_order": "none"}, "notes_on_the_results": {"notes": ["Without the coupling, neither edge is a threefold level that lies clear of the other bands, so no split-off energy is given.", "The remaining notes are on the crystal's structure and ground state.", "At its size, the gap in r²SCAN is typically 20 to 40% too narrow, by our tests, and can be under half the real one."]}, "run_times": {"this_property": ["r²SCAN+SOC single point with band energies (7 atoms, 100 k-points, with a search for the band edges): 44 s on 16 vCPUs (AMD EPYC)."]}}